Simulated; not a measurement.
{"formula": "BaNi2In", "space_group": "R-3m", "property": "plasma frequency and Fermi velocity", "method": {"name": "r²SCAN", "program": "The DFT code and BoltzTraP2 26.3.1", "known_error": "In our tests on 28 metals, its plasma frequencies missed the measured ones by 13% in the median and were mostly too high, most of all in the magnets Fe and FeSn, at 1.7 and 2.6 times the measured."}, "notes": ["BoltzTraP2 interpolated the bands from 1744 irreducible k-points. The sums over the Fermi surface are at 300 K, without spin–orbit coupling. The plasma frequency is Drude's, unscreened. All electrons are taken to have one mean free path λ, which isn't calculated. Correlations that make electrons heavier are left out."], "values": {"plasma_frequency_eV": 3.8, "rms_fermi_velocity_1e5_m_per_s": 4.47, "resistivity_times_mean_free_path_1e-16_ohm_m2": 16.7, "lowest_plasma_frequency_eV": 1.7, "highest_plasma_frequency_eV": 4.49, "resistivity_times_mean_free_path_along_best_axis_1e-16_ohm_m2": 12.3, "resistivity_times_mean_free_path_along_worst_axis_1e-16_ohm_m2": 59.0}, "structure": {"cell": {"a": 4.43, "c": 16.46}, "sites": [["Ba", "3a", 0, 0, 0], ["Ni", "6c", 0, 0, 0.1817], ["In", "3b", 0, 0, 0.5]], "relaxed_in": "r²SCAN", "starting_structure": "a calculated one from the Alexandria database"}, "ground_state": {"method": "r²SCAN", "program": "dft", "energy_above_hull_meV_per_atom": 101, "magnetic_order": "none"}, "notes_on_the_results": {"notes": ["The plasma frequency is 4.49 eV in the ab plane and 1.70 along c, with a root mean square of 3.80. On their own k-mesh, these sums have 0.64 states per eV and atom at the Fermi level.", "The resistivity times λ is 12.3 × 10⁻¹⁶ Ω m² in the ab plane and 59.0 along c, with a harmonic mean of 16.7."]}, "run_times": {"this_property": ["r²SCAN single point with band energies, 5 runs (4 atoms, 675 k-points): from 11 s (bands at 98 k-points) to 23 s (bands at 320 k-points) on 4 vCPUs (AMD EPYC), summing to 96 s.", "r²SCAN single point with band energies, 2 runs (4 atoms, 675 k-points): 7 s (bands at 638 k-points) and 15 s (bands at 1,744 k-points) on 16 vCPUs (AMD EPYC).", "BoltzTraP2, band interpolation and Boltzmann transport, 4 runs (4 atoms, 3 bands): from 4 s (98 irreducible k-points) to 23 s (1,744 irreducible k-points) on 4 vCPUs (AMD EPYC), summing to 37 s.", "Together these used 15 vCPU-minutes."]}}